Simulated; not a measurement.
{"formula": "Zn3Al12Ge", "space_group": "P4/mmm", "property": "relaxed structure and formation energy", "method": {"name": "r²SCAN", "program": "dft", "known_error": "On alloys and other crystals with few anions or none in our tests, it missed measured formation enthalpies by 0.05 eV per atom and volumes by 1.5% on average. Its competing phases and elements may have used any of our builds. Put on one zero, their energies agreed within 0.13 meV per atom in nine of ten, but about one magnetic run in fifty ended in another state."}, "notes": ["A learned potential took the relaxation's first steps, and DFT finished it. No distortion of lower symmetry was looked for, except any that an order of spins or orbitals brings, so the crystal may be unstable against one.", "The hull is built from a list of measured and predicted phases of these elements, in the same method. Most of those were relaxed by a learned potential and then loosely by DFT, which in a few left the potential's cell as it was.", "The states at the Fermi level are averaged over about 0.1 eV.", "A label such as Zn1 counts that element's sites, in the structure's order.", "The formation energy is relative to hcp Zn, fcc Al and diamond Ge.", "Our list of phases has no other structure of this formula, so none was compared."], "values": {"formation_energy_eV_per_atom": 0.07, "energy_above_hull_meV_per_atom": 70, "cohesive_energy_eV_per_atom": 3.14, "band_gap_eV": 0.0, "states_at_fermi_level_per_eV_per_atom": 0.35, "unenhanced_sommerfeld_coefficient_mJ_per_K2_per_mol_of_atoms": 0.82, "density_g_per_cm3": 3.88, "volume_Å3_per_atom": 15.84, "magnetic_order": "none", "dimensions_of_bonding": 3, "is_polar": false, "nearest_neighbours_Å": {"Zn–Al": 2.78, "Al–Al": 2.8, "Al–Ge": 2.83}, "neighbours": {"Zn1 and Zn2": "12 Al at 2.78 to 2.83 Å [cuboctahedron]", "Al1, Al3 and Al4": "8 Al at 2.80 to 2.83 Å and 4 Zn at 2.81 to 2.83 Å [cuboctahedron]", "Al2": "4 Ge at 2.83 Å and 8 Al at 2.85 Å [cuboctahedron]", "Al5": "2 Zn at 2.78 Å, 8 Al (2 at 2.80, 4 at 2.83 and 2 at 2.85 Å) and 2 Ge at 2.85 Å [cuboctahedron]", "Ge": "12 Al (4 at 2.83 and 8 at 2.85 Å) [cuboctahedron]"}, "shortest_distances_of_other_pairs_Å": {"Zn–Zn": 3.96, "Zn–Ge": 3.98, "Ge–Ge": 4.0}, "lowest_mixture_of_other_formulas": [{"formula": "Al", "share_of_atoms": 0.75}, {"formula": "Zn", "share_of_atoms": 0.188}, {"formula": "Ge", "share_of_atoms": 0.062}], "energy_above_that_mixture_meV_per_atom": 70}, "structure": {"cell": {"a": 3.996, "c": 15.868}, "sites": [["Zn", "1a", 0, 0, 0], ["Zn", "2g", 0, 0, 0.2494], ["Al", "1c", 0.5, 0.5, 0], ["Al", "1d", 0.5, 0.5, 0.5], ["Al", "2h", 0.5, 0.5, 0.2482], ["Al", "4i", 0, 0.5, 0.1241], ["Al", "4i", 0, 0.5, 0.3715], ["Ge", "1b", 0, 0, 0.5]], "relaxed_in": "r²SCAN", "before_relaxation": {"source": "a calculated one from the Alexandria database", "space_group": "P4/mmm", "cell": {"a": 4.102, "c": 15.676}, "sites": [["Zn", "1a", 0, 0, 0], ["Zn", "2g", 0, 0, 0.2466], ["Al", "1c", 0.5, 0.5, 0], ["Al", "1d", 0.5, 0.5, 0.5], ["Al", "2h", 0.5, 0.5, 0.2452], ["Al", "4i", 0, 0.5, 0.123], ["Al", "4i", 0, 0.5, 0.3693], ["Ge", "1b", 0, 0, 0.5]]}}, "notes_on_the_results": {"notes": ["No moments survive from a start with parallel spins."]}, "run_times": {"relaxation_and_ground_state": ["The learned potential PET-MAD, first guess at the structure, which DFT may not use (16 atoms): 19 s on 4 vCPUs (Intel Xeon).", "r²SCAN single point, 3 runs (16 atoms): from 9 s (144 k-points, light settings) to 14 s (144 k-points, spin-polarised, light settings) on 4 vCPUs (AMD EPYC), summing to 34 s.", "r²SCAN single point (16 atoms, 864 k-points): 8 s on 16 vCPUs (AMD EPYC).", "r²SCAN relaxation, 2 runs (16 atoms): 9 s (196 k-points, 6 steps) and 19 s (864 k-points, 5 steps) on 16 vCPUs (AMD EPYC).", "r²SCAN single point with band energies (16 atoms, 196 k-points, bands at 111 k-points): 8 s on 16 vCPUs (AMD EPYC).", "Together these used 15 vCPU-minutes."]}}